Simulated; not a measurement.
{"formula": "LaScRu", "space_group": "P4/nmm", "property": "electric field gradients and quadrupole couplings", "method": {"name": "r²SCAN", "program": "dft", "known_error": "In our tests on 74 crystals, 83 quadrupole couplings of various elements lay typically 10% from the measured ones, and within 25% four times in five, though small ones can be far off."}, "notes": ["The gradients are for atoms at rest. Vzz is the tensor's principal value of largest size. A coupling is the size of eQVzz/h, for the isotope's tabulated quadrupole moment Q (Stone, IAEA, INDC(NDS)-0833, 2021)."], "caution": "Some of these results are doubtful; see the notes after them.", "structure": {"origin_choice": 2, "cell": {"a": 4.679, "c": 6.42}, "sites": [["La", "2c", 0.25, 0.25, 0.3858], ["Sc", "2a", 0.75, 0.25, 0], ["Ru", "2c", 0.25, 0.25, 0.7638]], "relaxed_in": "r²SCAN", "starting_structure": "a calculated one from the Alexandria database"}, "values": {"sites": {"La": {"Vzz_1e21_V_per_m2": 20.2, "asymmetry": 0.0, "isotope": "139La", "quadrupole_coupling_size_MHz": 101, "highest_NQR_line_MHz": 21.6}, "Sc": {"Vzz_1e21_V_per_m2": 2.13, "asymmetry": 0.0, "Vzz_axis": "along c", "isotope": "45Sc", "quadrupole_coupling_size_MHz": 11.3, "highest_NQR_line_MHz": 2.43}, "Ru": {"Vzz_1e21_V_per_m2": 15.6, "asymmetry": 0.0, "isotope": "101Ru", "quadrupole_coupling_size_MHz": 174, "highest_NQR_line_MHz": 52.1}}}, "ground_state": {"method": "r²SCAN", "program": "dft", "energy_above_hull_meV_per_atom": 48, "magnetic_order": "none"}, "notes_on_the_results": {"notes": ["At La and Ru, a coarser mesh of k-points may change the gradient by up to a quarter, or by 0.04 × 10²¹ V/m² where it is small."]}, "run_times": {"this_property": ["r²SCAN single point with electric field gradients (6 atoms, 2,916 k-points): 13 s on 16 vCPUs (AMD EPYC).", "r²SCAN single point with electric field gradients (6 atoms, 1,372 k-points): 21 s on 4 vCPUs (AMD EPYC).", "Together these used 4.9 vCPU-minutes."]}}